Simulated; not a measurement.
{"formula": "K2Fe(PO4)2", "space_group": "P-3", "property": "effective masses", "method": {"name": "r²SCAN+U without spin–orbit coupling or phonons, as the bare bands' conductivity masses, averaged over each edge's carriers at 300 K", "program": "The DFT code and BoltzTraP2 26.3.1"}, "notes": ["A carrier's mass is the harmonic mean over directions.", "The distance to the next band is the least at one k-point, among the states within 0.1 eV of the edge.", "The masses are averaged over magnetic domains.", "The moments are held in their order, which a real crystal may have lost at 300 K. Another order, even of nearly the same energy, can halve or double a heavy mass.", "These masses can depend strongly on the U, and with the same U two codes differed by a quarter in one of our tests. Real carriers in such a crystal may hop as small polarons, which are left out.", "The remaining notes are on the crystal's structure and ground state.", "In our tests on oxides, the gap in r²SCAN with a U missed measured ones by 0.5 eV on average, and was about as often too wide as too narrow.", "r²SCAN+U can choose the wrong magnetic order, or give one to a crystal that really has none."], "caution": "Some of these results are doubtful; see the notes after them.", "structure": {"cell": {"a": 5.022, "c": 8.898}, "sites": [["K", "2d", "1/3", "2/3", 0.3467], ["Fe", "1a", 0, 0, 0], ["P", "2d", "1/3", "2/3", 0.8189], ["O", "2d", "1/3", "2/3", 0.6467], ["O", "6g", 0.0734, 0.3498, 0.8702]], "relaxed_in": "r²SCAN+U (U = 2.5 eV on Fe)", "starting_structure": "a calculated one, made by putting other elements into a structure from the Materials Project or the Crystallography Open Database and relaxing it with the learned potential PET-OMat"}, "values": {"electron_mass_mₑ": 13, "electron_masses_by_direction_mₑ": {"in the ab plane": 10, "along c": 22}, "electron_density_of_states_mass_mₑ": 10, "effective_density_of_conduction_states_at_300_K_per_cm3": 8e+20, "distance_to_the_next_conduction_band_of_its_spin_eV": 2.49, "hole_mass_mₑ": 26, "hole_masses_by_direction_mₑ": {"in the ab plane": 30, "along c": 22}, "hole_density_of_states_mass_mₑ": 13, "effective_density_of_valence_states_at_300_K_per_cm3": 1.2e+21, "distance_to_the_next_valence_band_of_its_spin_eV": 0.06}, "ground_state": {"method": "r²SCAN+U", "program": "dft", "energy_above_hull_meV_per_atom": 82, "magnetic_order": "antiferromagnetic", "kind_of_order_is_decided_in_this_method": false}, "notes_on_the_results": {"notes": ["HSE06 puts a band edge in another valley, so the masses may differ from these.", "The gap of these bands, 0.13 eV, is well under HSE06's, 0.50, but HSE06 can overstate the gaps of such compounds, so either may be the nearer.", "The real crystal may be a metal, without these band edges.", "The magnetic cell is twice as large as the crystal's primitive cell. That folds the bands, so the next band can be the same one, brought from another wavevector.", "The remaining notes are on the crystal's structure and ground state.", "In its magnetic order, a distortion strains the crystal by up to 0.9% and shifts atoms by up to 0.07 Å, which is averaged out in the structure that is given."], "on_the_method": {"known_error": "We have no test on magnets or on bands as narrow as its electrons' and holes', whose masses depend strongly on the functional and the U, and whose real carriers often hop as small polarons."}}, "run_times": {"this_property": ["r²SCAN+U single point with band energies, 5 runs (26 atoms, 288 k-points, spin-polarised): from 45 s (bands at 68 k-points) to 4.3 min (bands at 320 k-points) on 16 vCPUs, summing to 14 min.", "BoltzTraP2, band interpolation and Boltzmann transport (26 atoms, 16 bands, 317 irreducible k-points): 6 s on 4 vCPUs (Intel Xeon).", "Together these used 3.7 vCPU-hours."]}}